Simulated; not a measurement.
{"formula": "Hf2InAl", "space_group": "P4/mmm", "property": "optical response and colour of a metal", "method": {"name": "r²SCAN", "program": "dft", "known_error": "In our tests on 21 metals, its reflectance near 633 nm missed the measured one by 4 percentage points in the median, but by 19 to 28 in copper, TiN and AuAl₂, and in an earlier test by 38 in VN."}, "notes": ["The spectrum is that of independent particles, without local fields or spin–orbit coupling. The free electrons' damping isn't calculated, but taken as 0.1 eV. The transitions between bands are smeared by 0.1 eV, and their lifetimes, which would smooth peaks and dips, are left out.", "A reflectance is a flat surface's at normal incidence, and the colour is that of its mirror reflection in daylight. They and ε are means over polarisations. The film is free-standing and has that mean ε, and the sunlight is AM1.5G. The sphere is far smaller than the wavelength, and a value for a range is a mean over photon energy.", "The lowest plasmon is taken as the first energy at which ε₁ rises through zero with an ε₂ under 2, or under 5 if that zero is sharp. The strongest peak of energy loss can lie far higher. Over 8 eV ε₁ often grazes zero, so the plasmon can be many eV wide, and another zero could have counted. Its energy hasn't been tested against measurement."], "values": {"unscreened_plasma_energy_of_free_electrons_eV": 5.43, "least_unscreened_plasma_energy_over_polarisations_eV": 4.69, "polarisation_of_plasmon_and_onset": "across c", "lowest_plasmon_eV": 15.84, "interband_onset_eV": null, "reflectance_percent": {"450 nm": 45, "550 nm": 49, "633 nm": 47, "650 nm": 47}, "permittivity_at_633_nm": {"ε1": 3.8, "ε2": 17}, "interband_ε2": {"0.5 eV": 28, "0.75 eV": 24, "1 eV": 14, "1.25 eV": 19, "1.5 eV": 15, "2 eV": 17, "3 eV": 14, "5 eV": 11}, "colour_CIELAB": {"L*": 75, "a*": -2, "b*": 4, "C*": 4}, "sunlight_absorbed_by_an_opaque_piece_percent": 45, "daylight_through_a_10_nm_film_percent": 27, "width_of_hyperbolic_range_eV": 0.0, "absorption_of_a_small_sphere_in_water_um2_per_um3": {"400 to 700 nm": 15, "700 to 1350 nm": 7.4}, "mean_interband_ε2_from_800_to_2500_nm": 20}, "structure": {"cell": {"a": 4.299, "c": 4.331}, "sites": [["Hf", "2e", 0, 0.5, 0.5], ["In", "1a", 0, 0, 0], ["Al", "1c", 0.5, 0.5, 0]], "relaxed_in": "r²SCAN", "starting_structure": "a calculated one from the Alexandria database"}, "ground_state": {"method": "r²SCAN", "program": "dft", "energy_above_hull_meV_per_atom": 67, "magnetic_order": "none"}, "notes_on_the_results": {"notes": ["The free electrons' plasma energy is 5.43 eV (5.8 across c and 4.7 along c). The plasmon is given for light polarised across c, where the crystal conducts best. That polarisation's ε₁ first rises through zero at 1.55 eV, but with an ε₂ of 14 that is too damped to count as a plasmon. The lowest zero that is sharp, or has little loss, is the plasmon at 15.84 eV.", "For light polarised across c, the ε₂ of the transitions between bands is already over 1 at 0.3 eV, the lowest energy that is looked at, so no onset is given. A clear window, in which it stays under 1 just above the plasmon, is looked for only where the plasmon lies under 5 eV.", "At 633 nm, depending on the polarisation, it reflects 49% across c and 45% along c, a contrast of 3 points by the unrounded values.", "The absorption of a small sphere of it in water has no strong, clear peak between 0.5 and 5 eV, but rises to 44 μm² per μm³ by 5 eV. The sphere's plasmon needs ε₁ near −3.5 and a small ε₂.", "From 4.83 eV to 5.52 eV, ε₁ is negative for one polarisation and positive for another, and that is the widest of several such stretches. But to count as hyperbolic it has to be larger in size than ε₂ in both, and no such range is 0.05 eV wide. Within that stretch it comes nearest at 5.08 eV, where ε is −2.9 + 12i across c and 2.1 + 8.7i along c."]}, "run_times": {"this_property": ["r²SCAN single point with independent-particle optics (4 atoms, 686 k-points, 69 bands, k·p interpolation between the k-points): 56 s on 4 vCPUs (Intel Xeon)."]}}